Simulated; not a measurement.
{"formula": "Rb4IrO5", "space_group": "I4", "property": "electric field gradients and quadrupole couplings", "method": {"name": "r²SCAN", "program": "dft", "known_error": "These runs use the DFT code's usual PAW data, as the ground state did."}, "notes": ["The gradients are for atoms at rest. Vzz is the tensor's principal value of largest size. A coupling is the size of eQVzz/h, for the isotope's tabulated quadrupole moment Q (Stone, IAEA, INDC(NDS)-0833, 2021). A site's number counts its element's sites in the structure's order.", "Spin–orbit coupling is left out, which can move the gradients at and beside Ir. In our tests it moved some heavy elements' by next to nothing, and Bi's in Bi₂Se₃ by over half.", "The gradients are those of the magnetic state, whose order, uneven filling of the orbitals or slight distortion can give a site a gradient or an asymmetry that the structure's symmetry forbids. Where it makes a site's atoms differ, the largest is given. An NQR line leaves out the hyperfine field of that order, which would split it.", "The gradient at Ir depends on how its open d shell is filled, which spin–orbit coupling, left out here, can change. In our tests on four salts of Fe with nearly degenerate d orbitals, the splittings were mostly 1.6 to 3 times too large.", "The remaining notes are on the crystal's structure and ground state.", "With spin–orbit coupling a gap in r²SCAN is usually too narrow, so it needn't be nearer the real one than the gap without.", "The magnetic orders were compared without spin–orbit coupling, which is strong on Ir, and can change which is lowest.", "r²SCAN can choose the wrong magnetic order, or give one to a crystal that really has none."], "caution": "Some of these results are doubtful; see the notes after them.", "structure": {"cell": {"a": 8.4, "c": 5.642}, "sites": [["Rb", "8c", 0.0986, 0.2991, 0], ["Ir", "2a", 0, 0, 0.457], ["O", "2a", 0, 0, 0.1297], ["O", "8c", 0.0717, 0.2147, 0.5066]], "relaxed_in": "r²SCAN", "starting_structure": "a calculated one from the Alexandria database"}, "values": {"sites": {"Rb": {"Vzz_1e21_V_per_m2": -7.2, "asymmetry": 0.93, "isotope": "87Rb", "quadrupole_coupling_size_MHz": 23.2, "highest_NQR_line_MHz": 13.2}, "Ir": {"Vzz_1e21_V_per_m2": 59.3, "asymmetry": 0.0, "Vzz_axis": "along c (towards a neighbouring O)", "isotope": "191Ir", "quadrupole_coupling_size_MHz": 1170, "highest_NQR_line_MHz": 585}, "O1": {"Vzz_1e21_V_per_m2": 17.8, "asymmetry": 0.0, "isotope": "17O", "quadrupole_coupling_size_MHz": 11.0, "highest_NQR_line_MHz": 3.3}, "O2": {"Vzz_1e21_V_per_m2": -7.77, "asymmetry": 0.94, "isotope": "17O", "quadrupole_coupling_size_MHz": 4.81, "highest_NQR_line_MHz": 1.28}}}, "ground_state": {"method": "r²SCAN", "program": "dft", "energy_above_hull_meV_per_atom": 26, "magnetic_order": "antiferromagnetic"}, "notes_on_the_results": {"notes": ["By Löwdin's projections in the DFT code, Ir's d orbitals hold 6.65 electrons, and dxy + dx²−y² − (dxz + dyz)/2 − dz² is −0.05, with z along the axis of Vzz. These counts move charge from anions to cations, so they compare only between sites with like neighbours, and to about 0.03 electron. A positive imbalance makes Vzz more positive, but uneven p orbitals, which aren't counted, often outweigh it.", "The gradient at Ir is less sure than the known error says.", "Where the asymmetry is near 1, Vzz's sign and axis say little.", "The remaining notes are on the crystal's structure and ground state.", "Without a U, the gap in r²SCAN of a compound with moments on an open d shell can be several times too narrow."]}, "run_times": {"this_property": ["r²SCAN single point with electric field gradients (20 atoms, 128 k-points, spin-polarised): 2.1 min on 4 vCPUs (Intel Xeon).", "r²SCAN single point (20 atoms, 128 k-points, spin-polarised): 43 s on 16 vCPUs (Intel Xeon).", "Together these used 20 vCPU-minutes."]}}